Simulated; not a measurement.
{"material": "amorphous Sc₂O₃", "defect": "interstitial Li", "method": "These results are calculated by density functional theory, in the hybrid HSE06 unless a key names another functional. The film is modelled by 6 periodic cells, with no surface, which were chosen from 11 for a low energy and a wide gap. First the learned potential PET-MAD-S 1.6 quenched them from the melt at about 300 K/ps, with springs to keep hot anions from pairing. r²SCAN then aged each by keeping whichever of over 100 local disturbances lowered it, and r²SCAN+rVV10 relaxed it to zero stress. Plain r²SCAN then relaxed its atoms once more. Each site is a random hollow of a cell. The film only relaxes about the defect, and isn't melted or annealed with it, so an impurity that was there during growth may be bonded otherwise. The search can move the defect by a bond or more, and to another place at each charge. Our plane-wave PAW DFT code relaxed each charge at fixed volume and spin, first in r²SCAN (500 eV) from distorted starts and from the neighbouring charges' structures, and then in HSE06 (450 eV) from the best of those, at Γ. Spin–orbit coupling and zero-point motion are left out. Charged cells have Kumagai and Oba's correction, and vertical levels that of Gake et al., both in our own code, with the film's dielectric constants from perturbation theory in r²SCAN, at Γ in one to three of its cells.", "known_error": "In our tests, mostly on vacancies, H and main-group guests in oxides and nitrides, a site's thermodynamic level in HSE06 moved by 0.05 eV in VASP at the same structures (root mean square), by 0.2 in a cell four times as large, and by 0.2 with 60% more starts, which moved a mean of six sites by 0.1. Most hardly moved, and a few by 1 eV or more. Those starts moved HSE06's vertical levels by 0.4 eV, and formation energies in both HSE06 and r²SCAN by 0.2, apart from two sites in Si₃N₄. Where we compared them, HSE06's gaps of such cells lay from about 1.5 eV under measured ones (SiO₂ and AlN) to about 1 over (Nb₂O₅), so whether a level near an edge is in a real film's gap isn't settled.", "check_against_measurements": "In HSE06, eleven vertical levels in amorphous oxides were 0.9 eV from measured absorption, photoemission and detrapping energies (root mean square), which misses our bar of 0.6, though an absorption also has the attraction that these leave out. The error in a change was 1.2 eV, against 2.1 for predicting none. HSE06's thermodynamic levels in two silicate glasses failed against redox potentials in melts: under 80% of pairs were in order, and changes were worse than predicting none. A melt compensates each charge and these cells don't, and the errors follow the defect's charge, by about 1 eV for each unit.", "definitions": "A level is the Fermi level at which two relaxed charges are equal in energy, whatever barrier lies between them. A vertical level keeps the atoms of its first charge, and has no attraction between electron and hole. Each method's edges are its own highest filled and lowest empty levels of the same cell with nothing added. They can be tail states, and they and the film's own traps can lie on the miscoordinated atoms that a fast quench leaves. U is the level at which a charge gains an electron less that at which it loses one. It is given only at sites where every carrier is on or beside the defect, and the spin on the Li changes in both steps with no bond between anions made or broken, so its mean needn't be the difference of the mean levels. A carrier counts as spread if under about half of it lies in a sphere of 15 atoms' volume. So small a cell can't hold a shallow, hydrogen-like state. A state with no unpaired electron is spin-restricted. Each method has its own state of each charge, which is the lowest that it found, except that one with a spread carrier has to be 0.7 eV lower to count, and one with a carrier trapped elsewhere 0.5 eV. Charges that weren't tried can be lower, as the film itself can trap further carriers. A bond is any contact within 0.45 Å of the covalent radii's sum that no third atom bridges at over 80°. Formation energies have the Fermi level at the method's own valence edge, and exchange atoms with bcc Li. They leave out what the glass itself gained, where undoing the defect shows a gain. If the Li held all the change, its formal valence would be the charge. An atom's spin or share is that in its Voronoi cell.", "charges_tried": ["+1", "0"], "site": "6 of 6", "place_angstrom": [3.94, 7.52, 3.19], "the_host_cells_atoms_by_number_of_bonds_in_r2scan": {"O": {"3": 11, "4": 47, "5": 5}, "Sc": {"5": 11, "6": 26, "7": 5}}, "structure_before_relaxing_made_from_the_r2scan_host": {"lattice_angstrom": [[10.749, 0.004, 0.119], [0.006, 10.828, -0.389], [0.119, -0.389, 11.073]], "positions_angstrom": {"O1": [7.87, 3.09, 1.65], "O2": [8.05, 6.37, 4.39], "O3": [10.41, 5.9, 5.78], "O4": [9.61, 8.1, 2.52], "O5": [0.47, 0.42, 10.65], "O6": [5.82, 0.09, 9.94], "O7": [10.68, 8.54, 6.09], "O8": [8.49, 8.98, 4.66], "O9": [9.65, 0.44, 4.93], "O10": [7.33, 9.63, 2.13], "O11": [8.49, 6.71, 7.61], "O12": [3.04, 10.02, 10.82], "O13": [5.06, 10.69, 5.31], "O14": [1.41, 7.15, 3.74], "O15": [2.46, 1.36, 5.03], "O16": [10.0, 0.78, 2.23], "O17": [8.26, 1.19, 7.16], "O18": [8.86, 2.32, 9.85], "O19": [8.72, 3.81, 4.57], "O20": [0.76, 10.02, 3.03], "O21": [8.19, 4.95, 10.36], "O22": [0.47, 8.38, 8.57], "O23": [3.87, 9.91, 2.3], "O24": [2.87, 8.77, 5.28], "O25": [8.31, 9.67, 8.05], "O26": [4.74, 6.94, 1.35], "O27": [3.66, 5.22, 3.93], "O28": [5.63, 8.47, 4.0], "O29": [10.45, 9.1, -0.01], "O30": [10.24, 5.45, 3.1], "O31": [7.9, 7.93, 10.43], "O32": [3.59, 4.81, 8.78], "O33": [10.65, 6.36, 0.24], "O34": [5.71, 0.81, 1.76], "O35": [0.77, 2.86, 8.81], "O36": [5.37, 4.53, 0.22], "O37": [4.52, 6.53, 6.08], "O38": [5.31, 8.5, 7.76], "O39": [2.96, -0.4, 8.24], "O40": [6.33, 2.83, 9.13], "O41": [6.06, 6.21, 9.04], "O42": [3.1, 2.01, 10.81], "O43": [4.62, 3.0, 5.43], "O44": [2.4, 5.02, 1.35], "O45": [8.42, 0.02, 10.83], "O46": [0.68, 5.55, 8.78], "O47": [0.11, 0.12, 7.93], "O48": [1.96, 4.44, 5.77], "O49": [3.23, 2.32, 8.07], "O50": [1.15, 3.18, 3.33], "O51": [1.83, 8.14, 1.21], "O52": [6.68, 4.62, 6.57], "O53": [9.13, 4.09, 7.77], "O54": [2.13, 7.05, 7.15], "O55": [10.56, 2.51, 5.88], "O56": [5.52, 8.52, 10.67], "O57": [10.68, 3.56, 0.59], "O58": [6.91, 1.3, 4.12], "O59": [7.58, 6.55, 1.63], "O60": [3.23, 7.63, 9.7], "O61": [6.18, 4.54, 3.26], "O62": [4.07, 2.88, 2.43], "O63": [1.91, 1.2, 2.07], "Sc64": [10.06, 7.41, 4.41], "Sc65": [0.09, 4.18, 4.66], "Sc66": [9.51, 1.89, 0.65], "Sc67": [7.46, 0.83, 9.07], "Sc68": [2.32, 8.95, 3.33], "Sc69": [8.28, 4.92, 2.87], "Sc70": [6.18, 2.53, 2.78], "Sc71": [9.14, 7.6, 0.65], "Sc72": [4.33, 9.62, 9.21], "Sc73": [4.37, 3.19, 9.66], "Sc74": [5.67, 10.42, 3.31], "Sc75": [9.24, 10.09, 2.96], "Sc76": [8.39, 1.95, 5.29], "Sc77": [3.9, 1.34, 6.37], "Sc78": [4.17, 6.64, 8.16], "Sc79": [3.02, 3.25, 4.24], "Sc80": [0.97, 10.42, 0.84], "Sc81": [5.35, 4.88, 5.12], "Sc82": [6.25, 6.8, 0.02], "Sc83": [10.0, 2.2, 7.77], "Sc84": [7.33, 7.86, 3.26], "Sc85": [7.17, 3.7, -0.13], "Sc86": [10.22, 4.27, 10.02], "Sc87": [0.98, 6.3, 1.9], "Sc88": [4.82, 8.74, 5.77], "Sc89": [7.22, 7.95, 8.52], "Sc90": [1.62, 9.13, 6.96], "Sc91": [6.76, 10.26, 0.19], "Sc92": [7.28, 4.61, 8.44], "Sc93": [1.68, 3.15, 1.28], "Sc94": [10.01, 9.87, 9.41], "Sc95": [1.87, 1.11, 9.23], "Sc96": [1.27, 7.26, 10.09], "Sc97": [8.44, 5.31, 6.04], "Sc98": [4.36, 5.07, 1.99], "Sc99": [3.74, 8.54, 0.66], "Sc100": [0.73, 1.2, 3.98], "Sc101": [2.01, 4.13, 7.79], "Sc102": [3.73, 1.02, 1.32], "Sc103": [9.27, 10.05, 6.22], "Sc104": [10.61, 6.81, 7.54], "Sc105": [2.6, 6.42, 5.29], "Li106": [3.94, 7.52, 3.19]}}, "gap_in_hse06_ev": 5.51, "gap_in_r2scan_ev": 4.24, "levels": [{"charges": "+1/0", "above_valence_edge_in_hse06_ev": 4.88, "below_conduction_edge_in_hse06_ev": 0.63, "above_valence_edge_in_r2scan_ev": 3.98}], "vertical_levels": [{"from_charge": "0", "to_charge": "+1", "above_valence_edge_in_hse06_ev": 3.59, "below_conduction_edge_in_hse06_ev": 1.92}], "states_in_hse06": [{"charge": "+1", "unpaired_electrons": 0, "lowest_of_the_charges_tried_at_fermi_levels": "below 4.88 eV", "formation_energy_in_r2scan_ev": -3.66, "correction_included_in_hse06_ev": 0.14, "bonds_of_the_added_Li": "O at 1.80, O at 1.82, O at 1.98 Å", "unpaired_electrons_tried_in_either_method": [0], "starts": {"HSE06": 1, "r²SCAN": 7}, "largest_force_ev_per_angstrom": 0.016, "relaxed_positions_of_atoms_that_moved_over_0.15_angstrom": {"O12": [3.12, 9.98, 10.96], "O23": [3.97, 9.38, 2.52], "O27": [3.72, 5.36, 3.84], "O28": [5.82, 8.41, 4.14], "O34": [5.58, 0.71, 1.91], "O43": [4.67, 3.04, 5.27], "Sc77": [3.95, 1.44, 6.26], "Sc84": [7.5, 7.89, 3.29], "Sc102": [3.76, 1.2, 1.14], "Li106": [4.66, 7.59, 3.03]}}, {"charge": "0", "unpaired_electrons": 1, "carriers": "on or beside the defect", "lowest_of_the_charges_tried_at_fermi_levels": "above 4.88 eV", "formation_energy_in_r2scan_ev": 0.32, "bonds_of_the_added_Li": "O at 1.84, O at 1.85, O at 2.11, Sc at 2.92 Å", "atoms_with_most_spin": [{"atom": "Sc68", "spin": 0.35, "from_the_added_atom_angstrom": 2.9, "bonds": "O at 1.98, O at 2.00, O at 2.11, O at 2.11, O at 2.65, Li at 2.92 Å"}, {"atom": "Li106", "spin": 0.21}], "other_minima": [{"uncorrected_energy_over_this_in_hse06_ev": -0.24, "unpaired_electrons": 1, "carriers": "some trapped elsewhere in the film"}], "unpaired_electrons_tried_in_either_method": [1], "starts": {"HSE06": 2, "r²SCAN": 13}, "largest_force_ev_per_angstrom": 0.014, "relaxed_positions_of_atoms_that_moved_over_0.15_angstrom": {"O39": [2.92, -0.46, 8.38], "Sc68": [2.36, 9.06, 3.48], "Sc98": [4.32, 4.92, 1.88], "Li106": [4.57, 7.16, 3.24]}}]}